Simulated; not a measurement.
{"formula": "YNi4Ga8", "space_group": "I4/mmm", "property": "Bader charges", "method": {"name": "r²SCAN, with Bader's analysis of the density", "program": "our DFT code", "known_error": "In our tests on over 100 crystals, our DFT code's and VASP's mean charges of an element differed by 0.01 e in the median, and by about 0.3 e at most, in perchlorates, where our DFT code's match a calculation with all the electrons."}, "notes": ["A Bader charge is not an oxidation state: in a salt it's usually smaller, and in an alloy it also counts how the atoms share the space.", "Our own script averages the atoms' charges, and gives any maximum of the density on a bond between two like atoms of a non-metal or metalloid to those atoms.", "Electrons between the atoms, as in an electride, count as an atom's unless the density has a maximum there."], "values": {"mean_charges_e": {"Y": 1.62, "Ni": -0.44, "Ga": 0.02}, "mean_basin_volumes_Å3": {"Y": 14.8, "Ni": 13.1, "Ga": 14.7}}, "structure": {"cell": {"a": 8.48, "c": 5.127}, "sites": [["Y", "2a", 0, 0, 0], ["Ni", "8f", 0.25, 0.25, 0.25], ["Ga", "8i", 0.343, 0, 0], ["Ga", "8j", 0.2767, 0.5, 0]], "relaxed_in": "r²SCAN", "starting_structure": "a calculated one from the Alexandria database"}, "ground_state": {"method": "r²SCAN", "program": "our DFT code", "energy_above_hull_meV_per_atom": 63, "magnetic_order": "none"}, "run_times": {"this_property": ["Our DFT code, r²SCAN single point with Bader charges (13 atoms, 500 k-points): 44 s on 4 vCPUs (Intel Xeon)."]}}